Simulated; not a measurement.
{"formula": "RbGdSe2", "space_group": "R-3m", "property": "refractive index and optical absorption", "method": {"name": "r²SCAN+rVV10 by independent particles, moved to HSE06's gap, without excitons, local fields, phonons or spin–orbit coupling", "program": "dft", "known_error": "We have no test on magnets, and in our tests on 54 other crystals with direct gaps over 1.2 eV, it missed the refractive index measured below the gap by 3% on average."}, "notes": ["In a magnet one shift for all transitions is crude, and those within an ion's own shell, which colour many such crystals, are missing. r²SCAN+rVV10 misplaces the f levels of Gd, so the transitions from or to them are unreliable.", "The onsets share the error of HSE06's gap. In our tests on 150 semiconductors to which it gave 1 to 4 eV, HSE06 missed the measured gap by 0.3 eV on average, and was up to about 1 eV too narrow in ionic ones.", "The remaining notes are on the crystal's structure and ground state.", "The gap in r²SCAN+rVV10 is typically 20 to 30% too narrow, by our tests.", "r²SCAN+rVV10 can choose the wrong magnetic order, or give one to a crystal that really has none."], "caution": "Some of these results are doubtful; see the notes after them.", "structure": {"cell": {"a": 4.242, "c": 23.685}, "sites": [["Rb", "3a", 0, 0, 0], ["Gd", "3b", 0, 0, 0.5], ["Se", "6c", 0, 0, 0.233]], "relaxed_in": "r²SCAN+rVV10", "starting_structure": "a measured one from the Crystallography Open Database"}, "values": {"refractive_index_at_long_wavelengths": 2.28, "electronic_permittivity": 5.21, "refractive_index_at_589_nm": 2.44, "refractive_index_at_589_nm_by_polarisation": {"across c": 2.49, "along c": 2.33}, "birefringence_at_long_wavelengths": 0.118, "birefringence_at_589_nm": 0.171, "abbe_number": 9.9, "onset_of_direct_absorption_at_1_per_μm_eV": 3.1, "onset_above_band_gap_eV": 0.36, "onset_of_direct_absorption_at_10_per_μm_eV": 3.44, "direct_absorption_at_589_nm_per_μm": 0, "efficiency_of_an_ideal_solar_cell_0.5_μm_thick_by_direct_absorption_percent": 3.9}, "ground_state": {"method": "r²SCAN+rVV10", "program": "dft", "energy_above_hull_meV_per_atom": 0, "magnetic_order": "antiferromagnetic"}, "notes_on_the_results": {"notes": ["Every transition is moved up by 0.46 eV, which makes the least direct gap 2.85 eV, as in HSE06. The band gap in HSE06 is 2.74 eV, and without phonons nothing is absorbed between the two.", "The transition across r²SCAN+rVV10's least direct gap is weak: its Kane energy 2|p|²/m is 0.26 eV, as a mean over polarisations (0.39 across c and 0.01 along c). That is summed over the 2 transitions within about 0.03 eV of the lowest. The first transition at that point whose mean Kane energy is 1 eV or more lies 0.57 eV higher.", "Some polarisation reaches 1 per μm at 2.92 eV, and at 3.40 eV all of them do, a spread of 0.48 eV. By axis, it is first reached at 3.04 eV across c and 3.32 eV along c.", "Up to 10 eV, the mean ε₂, smoothed, has peaks of 6.8 at 4.1 eV, 7.4 at 6.5 eV and 7.2 at 7.3 eV.", "Sunlight (AM1.5G) offers 3.6 mA/cm² above the band gap of 2.74 eV, of which a film 500 nm thick on a mirror, with no reflection at its front, absorbs 1.7 by direct transitions. With only the radiative loss of a perfect absorber with that gap, a film's efficiency would be 3.9%.", "The order of its spins splits polarisations that the given structure makes alike, so the spread of the onsets is unsure, and the birefringence may owe something to that order."]}, "run_times": {"this_property": ["HSE06 single point with band energies (8 atoms, 36 k-points, bands at 3 k-points, spin-polarised): 32 s on 16 vCPUs (AMD EPYC).", "PBEsol+U single point (8 atoms, 12 k-points, spin-polarised): 6 s on 4 vCPUs (AMD EPYC).", "HSE06 single point (8 atoms, 36 k-points, spin-polarised): 88 s on 16 vCPUs (AMD EPYC).", "r²SCAN+rVV10 single point with independent-particle optics, 2 runs (8 atoms, 196 k-points, spin-polarised): 29 s (1 k-point for the optics, 40 empty bands) and 5.0 min (68 empty bands) on 16 vCPUs (AMD EPYC).", "Together these used 2.0 vCPU-hours."]}}